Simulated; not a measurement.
{"formula": "Ag4TeO5", "space_group": "I4/m", "property": "effective masses", "method": {"name": "r²SCAN without spin–orbit coupling or phonons, as the bare bands' conductivity masses, averaged over each edge's carriers at 300 K", "program": "The DFT code and BoltzTraP2 26.3.1"}, "notes": ["A carrier's mass is the harmonic mean over directions.", "The distance to the next band is the least at one k-point, among the states within 0.1 eV of the edge.", "Coordinates of k are in the reciprocal axes of the conventional cell.", "The remaining notes are on the crystal's structure and ground state.", "r²SCAN puts Cu's and Ag's filled d levels too high, so such a compound's gap is typically 0.8 to 1.5 eV too narrow, and can close."], "caution": "Some of these results are doubtful; see the notes after them.", "values": {"electron_mass_mₑ": 0.42, "electron_masses_by_direction_mₑ": {"in the ab plane": 0.71, "along c": 0.23}, "electron_density_of_states_mass_mₑ": 0.45, "effective_density_of_conduction_states_at_300_K_per_cm3": 7.5e+18, "conduction_bottom_at": "Γ", "distance_to_the_next_conduction_band_eV": 3.17, "hole_mass_mₑ": 2.6, "hole_masses_by_direction_mₑ": {"in the ab plane": 4.2, "along c": 1.5}, "hole_density_of_states_mass_mₑ": 2.7, "effective_density_of_valence_states_at_300_K_per_cm3": 1.1e+20, "valence_top_at": "zone-boundary point k = (1, 0, 0)", "distance_to_the_next_valence_band_eV": 0.18}, "structure": {"cell": {"a": 8.395, "c": 3.902}, "sites": [["Ag", "8h", 0.1421, 0.3822, 0], ["Te", "2a", 0, 0, 0], ["O", "2b", 0, 0, 0.5], ["O", "8h", 0.0848, 0.7866, 0]], "relaxed_in": "r²SCAN", "starting_structure": "a calculated one from the Alexandria database"}, "ground_state": {"method": "r²SCAN", "program": "dft", "energy_above_hull_meV_per_atom": 18, "magnetic_order": "none"}, "notes_on_the_results": {"notes": ["The gap of these bands, 0.12 eV, is well under HSE06's with spin–orbit coupling, 0.86, so a light band's mass is probably too light.", "The remaining notes are on the crystal's structure and ground state.", "The crystal's relaxation began in space group I4 with 10 atoms in the primitive cell, and ended within 0.03 Å of the higher symmetry of space group I4/m.", "Another structure of this formula, one from the Materials Project in space group C2/c, lies 8 meV per atom below the crystal."], "on_the_method": {"known_error": "These bands' gap is far from HSE06's, which our tests don't cover, and a light band's mass can then be off by a factor of two or more."}}, "run_times": {"this_property": ["r²SCAN single point with band energies, 2 runs (10 atoms, 160 k-points): 8 s (bands at 56 k-points) and 11 s (bands at 75 k-points) on 4 vCPUs (AMD EPYC).", "r²SCAN single point with band energies, 4 runs (10 atoms, 160 k-points): from 9 s (bands at 320 k-points) to 12 s (bands at 260 k-points) on 16 vCPUs (AMD EPYC), summing to 43 s.", "BoltzTraP2, band interpolation and Boltzmann transport (10 atoms, 5 bands, 644 irreducible k-points): 28 s on 4 vCPUs (AMD EPYC).", "Together these used 15 vCPU-minutes."]}}